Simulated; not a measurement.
{"formula": "Mg4Te3S", "space_group": "Pmm2", "property": "Pockels effect", "method": {"name": "r²SCAN perturbation theory for χ⁽²⁾, the Raman tensors and the Born charges, and r²SCAN+rVV10 finite displacements for the vibrations at Γ, in a clamped cell at 0 K and at low optical frequency", "program": "The DFT code, with our own scripts for combining those by Veithen, Gonze and Ghosez's formula", "known_error": "In our tests on ten bulk crystals with gaps over 1.5 eV in r²SCAN, a main entry was typically 16% from the measured one and 0.6 to 1.3 times it, but three or four times off against films of AlN and GaN, and other entries were rougher."}, "notes": ["r is in Voigt's notation, with x, y and z along a, b and c. Symmetry gives the entries that aren't listed, and all change sign in the inverted crystal.", "Each largest value is over all polarisations of the light and directions of the field. The field's sense, which isn't given, is the one that makes r positive, and its parts' signs follow that.", "A field E changes the refractive index n by −n³rE/2.", "The values leave out spin–orbit coupling.", "The remaining notes are on the crystal's structure and ground state.", "The gap in r²SCAN+rVV10 is typically 20 to 30% too narrow, by our tests."], "caution": "The crystal's structure or ground state is in some doubt; see the notes after the results.", "structure": {"cell": {"a": 4.413, "b": 8.891, "c": 6.171}, "sites": [["Mg", "1a", 0, 0, 0], ["Mg", "1b", 0, 0.5, 0.0623], ["Mg", "2h", 0.5, 0.2737, 0.4969], ["Te", "1c", 0.5, 0, 0.2703], ["Te", "2g", 0, 0.2645, 0.7666], ["S", "1d", 0.5, 0.5, 0.2635]], "relaxed_in": "r²SCAN+rVV10", "starting_structure": "a calculated one from the Materials Project"}, "values": {"largest_r_pm_per_V": 0.95, "largest_n3r_pm_per_V": 9.92, "largest_n3r_over_the_permittivity_along_the_field_pm_per_V": 1.38, "of_the_largest_r": {"light_polarised": "at θ = 58° from z and φ = 0° from x", "field": "at θ = 46° from z and φ = 0° from x", "electrons_part_pm_per_V": 1.45, "ions_part_pm_per_V": -0.5, "clamped_permittivity_along_the_field": 7.2, "vibrations_that_give_most": [{"frequency_cm-1": 242, "part_pm_per_V": -0.24, "kinetic_energy": "86% on Mg and 14% on Te"}, {"frequency_cm-1": 314, "part_pm_per_V": -0.18, "kinetic_energy": "80% on Mg and 20% on S"}, {"frequency_cm-1": 249, "part_pm_per_V": -0.18, "kinetic_energy": "84% on Mg and 15% on Te"}]}, "r_pm_per_V": {"r13": -0.88, "r51": -0.76, "r42": 0.64, "r23": 0.47, "r33": -0.12}, "electrons_parts_pm_per_V": {"r13": -1.26, "r51": -1.26, "r42": 1.15, "r23": 1.15, "r33": -0.03}, "ions_parts_pm_per_V": {"r13": 0.38, "r51": 0.5, "r42": -0.51, "r23": -0.69, "r33": -0.08}, "refractive_indices_for_light_polarised": {"along a": 2.187, "along b": 2.188, "along c": 2.186}}, "ground_state": {"method": "r²SCAN+rVV10", "program": "dft", "energy_above_hull_meV_per_atom": 44, "magnetic_order": "none"}, "notes_on_the_results": {"notes": ["The electrons' response keeps r²SCAN's own gap, which is about 2.4 eV on its k-mesh, though a mesh can miss the band edges. The cell is clamped, as above its acoustic resonances, so the part that a piezoelectric strain adds is left out.", "The product n³r is largest for about the same light and field as r.", "The ratio of n³r to the clamped permittivity along the field is largest for about the same light and field as r.", "The remaining notes are on the crystal's structure and ground state.", "Another structure of this formula, one from Alexandria in space group Pmn2_1, lies 15 meV per atom below the crystal."]}, "run_times": {"this_property": ["r²SCAN DFPT Raman tensors and χ⁽²⁾ with their ground state (8 atoms, 60 k-points, 216-point k-mesh for the density and further k-points of its own for the field's response): 3.2 min on 16 vCPUs (AMD EPYC).", "r²SCAN+rVV10 finite-difference Γ-point phonons with their ground state (8 atoms, 72 k-points): 5 s on one H100 GPU.", "r²SCAN DFPT permittivity and Born charges with their ground state (8 atoms, 72 k-points, further k-points of its own for the field's response): 2.3 min on 4 vCPUs (Intel Xeon Platinum 8488C).", "Together these used 61 vCPU-minutes and 5 s of an H100."]}}